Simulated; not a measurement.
{"formula": "CaFe2O(BO3)2", "space_group": "R32", "property": "piezoelectric response", "method": {"name": "r²SCAN+U (U = 2.5 eV on Fe), from the Berry phases and stresses of strained cells, the Born charges and the vibrations at Γ, at 0 K, with those charges from Berry phases, and with the electronic permittivity in HSE06, in its magnetic order and averaged over that order's domains", "program": "dft", "known_error": "In our tests of r²SCAN on three crystals like wurtzite, d₃₃ was 2 to 20% from the measured one, and a soft crystal's coefficients, or those whose electrons' and atoms' parts largely cancel, can be much further off; none of those tests was on a magnet."}, "notes": ["Perturbation theory here doesn't take r²SCAN with spin, so the electronic permittivity, on which k² and g rest in part, is HSE06's. In our tests HSE06's electronic permittivity was 5% below the measured one in MnO, and 7 to 25% below PBEsol+U's in four oxides.", "The coefficients are the independent ones of one structural domain, in Voigt's notation, with x along a and y in the plane of a and b. e is for a held strain, and d for a free crystal. Both change sign in the inverted crystal.", "The remaining notes are on the crystal's structure and ground state.", "In our tests on oxides, the gap in r²SCAN with a U missed measured ones by 0.5 eV on average, and was about as often too wide as too narrow.", "r²SCAN+U can choose the wrong magnetic order, or give one to a crystal that really has none."], "caution": "Some of these results are doubtful; see the notes after them.", "values": {"largest_longitudinal_e_C_per_m2": 0.31, "largest_longitudinal_d_pC_per_N": 4.5, "largest_shear_d_pC_per_N": 13.5, "size_of_hydrostatic_d_pC_per_N": 0.0, "largest_longitudinal_g_mV_m_per_N": 76.2, "largest_thickness_coupling_k2_percent": 1.1, "largest_shear_thickness_coupling_k2_percent": 4.4, "largest_clamped_film_e31f_C_per_m2": 0.48, "largest_harvesting_figure_GPa": 4.1, "e_C_per_m2": {"e11": -0.31, "e14": 0.07}, "d_pC_per_N": {"d11": -4.5, "d14": 12.0}, "elastic_constants_GPa": {"C11": 158, "C12": 73.6, "C13": 62.6, "C33": 130, "C44": 10.3, "C14": 5.7}}, "structure": {"cell": {"a": 4.927, "c": 24.367}, "sites": [["Ca", "3a", 0, 0, 0], ["Fe", "6c", 0, 0, 0.4271], ["B", "6c", 0, 0, 0.2702], ["O", "3b", 0, 0, 0.5], ["O", "18f", 0.0145, 0.7289, 0.2716]], "relaxed_in": "r²SCAN+U (U = 2.5 eV on Fe)", "starting_structure": "a calculated one from the Alexandria database"}, "ground_state": {"method": "r²SCAN+U", "program": "dft", "energy_above_hull_meV_per_atom": 73, "magnetic_order": "antiferromagnetic"}, "notes_on_the_results": {"notes": ["The longitudinal e is largest in size along a, at −0.31 C/m². Of that, +0.40 comes from the electrons with the atoms held, and −0.71 from the atoms' shifts.", "A plate's most nearly longitudinal thickness vibration has a coupling k² of up to 1.1%, with the plate's normal along a. Along it, the static permittivity with the cell held is 6.2, and the stiffness against stretching is 158 GPa. A shear thickness vibration's k² is up to 4.4%, with the normal along (x, y, z) = (0.00, −0.96, 0.30). Its motion is along (x, y, z) = (1.00, 0.00, 0.00), with an e of 0.30 C/m² in size and a stiffness at zero field of 36.3 GPa. The static permittivity along that normal is 6.2.", "In a film that its substrate holds in the plane, the transverse coefficient e₃₁,f, which is the charge on its faces for a stretch in the plane, is up to 0.48 C/m² in size, with the film's normal along a. With that normal, e₃₁,f is +0.48 C/m² for a stretch along (x, y, z) = (0.00, 0.97, 0.23), against +0.10 for one across that. Of the +0.48, −0.58 comes from the electrons with the atoms held, and +1.06 from the atoms' shifts. The harvesting figure e₃₁,f²/ε is up to 4.1 GPa, with the normal along a, where the film's relative permittivity is 6.3.", "In size, the largest longitudinal d is 4.5 pC/N, along a. The largest voltage coefficient g of a plate with electrodes on its faces, which is d over the free crystal's permittivity, both along its normal, is 76.2 mV m/N, along a. The largest shear coefficient of any cut is 13.5 pC/N in size, with the field along (x, y, z) = (0.00, 0.95, 0.31), and the shear in the plane normal to the field. The crystal isn't polar, so an equal pressure on all sides gives no polarisation.", "The lowest vibration at Γ, at 28 cm⁻¹, is too near zero to tell whether the crystal would distort.", "For comparison, the crystal was relaxed again and calculated wholly in PBEsol, with a U of 3.5 eV on Fe. Its volume there is 0.7% smaller. Its gap on the k-mesh is then 2.71 eV. That gives a largest longitudinal e of 0.30 C/m² and d of 4.6 pC/N. That relaxation, and any run in PBEsol with phonons or Berry phases, count in this record's times, but not in its values."]}, "run_times": {"this_property": ["r²SCAN+U finite-difference Γ-point phonons with their ground state (24 atoms, 36 k-points, spin-polarised): 7.4 min on 16 vCPUs (AMD EPYC).", "r²SCAN+U single point with Berry-phase polarisation, 46 runs (24 atoms, 75 k-points, spin-polarised): 15 to 38 s each on 16 vCPUs, summing to 20 min.", "HSE06 single point (24 atoms, 9 k-points, spin-polarised): 28 s on 16 vCPUs (AMD EPYC).", "HSE06 DFPT permittivity and Born charges with their ground state (24 atoms, 9 k-points, further k-points of its own for the field's response, spin-polarised): 2.2 min on 32 vCPUs (AMD EPYC).", "PBEsol+U single point (24 atoms, 36 k-points, spin-polarised): 17 s on 4 vCPUs (AMD EPYC).", "PBEsol+U single point (24 atoms, 128 k-points, spin-polarised): 20 s on 16 vCPUs (AMD EPYC).", "PBEsol+U relaxation (24 atoms, 36 k-points, spin-polarised, 5 steps): 22 s on 16 vCPUs (AMD EPYC).", "PBEsol+U single point with band energies, 3 runs (24 atoms, 128 k-points, spin-polarised): from 30 s (bands at 46 k-points) to 75 s (bands at 65 k-points) on 16 vCPUs, summing to 2.4 min.", "PBEsol+U DFPT Γ-point phonons, permittivity and Born charges with their ground state (24 atoms, 48 k-points, further k-points of its own for the field's response, spin-polarised): 2.4 min on 16 vCPUs (AMD EPYC).", "PBEsol+U single point with Berry-phase polarisation, 9 runs (24 atoms, 75 k-points, spin-polarised): 8 to 24 s each on 16 vCPUs, summing to 2.0 min.", "Together these used 11 vCPU-hours."]}}